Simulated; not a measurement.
{"film": "amorphous InGaZnO₄", "defect": "one added H", "method": "Plane-wave PAW DFT in VASP 6.6.1, with the potentials In_d, Ga_d_GW, Zn, O and H, at 450 eV, in a periodic amorphous cell of about 72 metal atoms, made self-consistent at the one k-point (¼, ¼, ¼). Each run begins with a rough one in PBEsol, which in a charged cell gives a BRMIX warning, as it starts from neutral atoms. Every run is a single point at a structure that r²SCAN relaxed in our DFT code, in a cell that a learned potential had quenched. A defect's structure is a minimum from a search about one site. It needn't be the lowest there, nor its charge the stable one. The cell has one defect for about 100 O, and a uniform background cancels any charge. Its O are matched to the perfect film's by the least movement, which also names any vacant site, and a distance from the defect is from the nearest of that site and its H. r²SCAN and LAK are meta-GGAs, and HSE06 is a screened hybrid. A quadrupole coupling, as NMR sees it, is C_Q = eQV_zz/h, where V_zz is the largest principal value in size of the electric field gradient at the nucleus, with the atoms at rest and no spin. η is that tensor's asymmetry, from 0 to 1, and near 1 the sign of C_Q means little. Q is 2.85783 for ²H, −25.58 for ¹⁷O, 772 for ¹¹⁵In, 107 for ⁷¹Ga and 122 for ⁶⁷Zn, in mb (Pyykkö, Mol. Phys. 116, 1328, 2018), the last good to 8%. The cores are frozen, so their polarisation is left out. The atoms described are any H, any hydroxyl's O, the nearest metal to any H on metal and, where electrons are trapped, the nearby metal or pair of metals whose spheres gain most s electrons in r²SCAN. Beside an H, those must also match the metals that hold the electrons in our DFT code. If that leaves no O or no metal, the most changed one is added, which is that within 4 Å whose 1s level the defect moves most, up or down. In, Ga and Zn count as bonded to O within 2.65, 2.35 and 2.5 Å, and to H within 2.45, 2.2 and 2.25, and H to O within 1.3.", "film's_making": "The film is modelled by 8 cubic, periodic and stoichiometric cells of 168 atoms, with no surface and no hydrogen of their own. A learned potential cooled each from a melt, at 10 K/ps from 1,900 to 700 K, at no pressure. r²SCAN relaxed the cells to zero pressure, though a cube keeps a shear stress of about 1 GPa, and aged them: it put a vacancy (neutral, and +2) or a proton at each O, or a hydride beside each metal atom, relaxed, undid that and relaxed again, and kept any form that was over 0.04 eV lower with no O–O or metal–metal bond. A wider search can still find lower ones. A sputtered or ALD film isn't made so, and its structure may differ.", "known_errors": "Against PySCF's r²SCAN with all electrons in 11 small molecules, the gradients at In, Ga and Zn were on average 10 to 12% too small with the usual potentials, and 2 to 4% with semicore ones, which free the next s and p shells. With either they were about 4% too small at O, and 3% too large at H. In four cells of amorphous InGaZnO₄, semicore potentials raised In's by 10%, Ga's by 9% and Zn's by 4%. No value here is corrected for that. In five defects' cells with the usual potentials, a cutoff of 600 eV or four k-points moved an element's in r²SCAN by under 1% on average. No larger cell was tried, and no second code has repeated a film.", "lab_check": "Against seven measured couplings of Zn, Ga and O in crystalline oxides and hydroxides, r²SCAN's median miss was 20%, which misses our bar of 15%, LAK's 20% and HSE06's 18%. r²SCAN's were 20 to 26% too small at three Ga, 43% at the one Zn, and up to 17% too large at three O. With semicore potentials, which we tried afterwards, its median miss was 18%. We found none at In or H, or in a film.", "series": "Quadrupole couplings: added H atoms in amorphous InGaZnO₄", "cell": {"name": "cell 4, site 122", "atoms_with_no_defect": "In24 Ga24 Zn24 O96", "side_Å": 12.96, "film's_density_g/cm³": 5.84}, "charge": "+1", "hydrogen_is": "a hydroxyl", "atoms_within_4_Å_of_the_defect_or_described_below,_by_their_numbers_in_this_cell,_xyz_in_Å": "H 168: 0.00 0.00 0.00; O 89: -0.24 0.74 0.58; Zn 69: 1.41 1.78 -0.06; Zn 54: -0.33 -0.53 2.23; O 84: -1.13 -1.96 0.79; O 96: 1.28 0.85 -1.90; O 133: 2.20 -1.22 -0.18; Zn 61: 0.71 -2.44 0.08; In 2: -2.16 1.36 -0.50; O 134: -0.27 -2.07 -1.80; O 91: -1.38 0.66 -2.35; Ga 25: 0.12 -0.45 -2.85; Ga 45: -2.05 -2.09 -1.04; O 122: 1.12 -1.74 2.41; O 76: 2.56 1.21 1.46; O 131: -3.10 -0.64 -0.39; Ga 47: 2.85 -0.11 -1.47; In 0: 2.98 -1.11 1.78; O 87: -3.06 1.34 1.47; In 16: -3.32 -0.69 1.75; Ga 24: 1.70 2.04 2.84; O 99: 0.56 0.90 3.74; Zn 66: 0.74 2.59 -2.85; O 104: 1.35 3.67 -0.40; O 156: -2.02 3.37 -0.21; O 149: -1.94 -0.49 3.44", "about_this_form": ["A wider search in r²SCAN has since found a lower form at this site and charge."], "nuclei": [{"nucleus": "²H of atom 168", "is": "a hydroxyl's H", "neighbours_(and_how_many_O_each_metal_has)": "nearest O at 0.971 and 2.39 Å; its O has Zn at 2.05 Å (4 O), Zn at 2.09 Å (5 O), In at 2.28 Å (6 O)", "C_Q_MHz": {"r²SCAN": 0.287, "LAK": 0.287, "HSE06": 0.289}, "η": {"r²SCAN": 0.02, "LAK": 0.02, "HSE06": 0.02}}, {"nucleus": "¹⁷O of atom 89", "is": "a hydroxyl's O", "neighbours_(and_how_many_O_each_metal_has)": "Zn at 2.05 Å (4 O), Zn at 2.09 Å (5 O), In at 2.28 Å (6 O); H at 0.971 Å", "from_the_defect_Å": 0.97, "in_the_perfect_film": "Zn at 1.89 Å (4 O), Zn at 1.91 Å (4 O), In at 2.11 Å (6 O)", "moved_from_there_Å": 0.36, "in_the_perfect_film_in_r²SCAN": {"C_Q_MHz": 4.8, "η": 0.32}, "C_Q_MHz": {"r²SCAN": -5.69, "LAK": -6.13, "HSE06": -5.65}, "η": {"r²SCAN": 0.24, "LAK": 0.21, "HSE06": 0.22}}, {"nucleus": "⁶⁷Zn of atom 69", "is": "the most changed metal within 4 Å", "neighbours": "O at 1.92, 1.99, 2.05 and 2.06 Å; nearest metal Ga at 2.76 Å", "from_the_defect_Å": 2.27, "in_the_perfect_film": "O at 1.89, 1.97, 2.06 and 2.07 Å; nearest metal Ga at 2.82 Å", "moved_from_there_Å": 0.23, "in_the_perfect_film_in_r²SCAN": {"C_Q_MHz": -19.4, "η": 0.43}, "C_Q_MHz": {"r²SCAN": 22.0, "LAK": 22.4, "HSE06": 22.3}, "η": {"r²SCAN": 0.55, "LAK": 0.54, "HSE06": 0.57}}], "other_atoms_within_4_Å": {"columns": "the atom (and its neighbours), its distance from the defect in Å, C_Q in MHz in the perfect film in r²SCAN, the same here in r²SCAN, LAK and HSE06, and η here in r²SCAN", "rows": ["Zn 54 (5 O, was 4 O) 2.32 -22.9 -17.7 -18.1 -18.4 0.48", "O 84 (GaZn3) 2.39 -1.62 -1.50 -1.45 -1.53 0.24", "O 96 (Ga2Zn2) 2.44 4.09 4.25 4.00 4.39 0.37", "O 133 (InGaZn) 2.52 5.63 5.44 5.07 5.60 0.63", "Zn 61 (5 O, was 4 O) 2.54 23.4 23.5 24.0 24.1 0.35", "In 2 (6 O) 2.60 -119 236 235 246 0.64", "O 134 (Ga2Zn2) 2.75 2.80 2.74 2.74 2.77 0.49", "O 91 (In2Ga) 2.81 4.40 4.55 4.29 4.80 0.51", "Ga 25 (5 O) 2.89 16.6 17.8 17.9 18.3 0.40", "Ga 45 (5 O) 3.10 -10.3 -10.8 -10.9 -11.1 0.92", "O 122 (In2Zn2, was In2Zn) 3.18 3.35 3.00 2.78 3.18 0.39", "O 76 (InGaZn2) 3.18 -2.79 3.03 2.82 3.16 0.77", "O 131 (In3Ga) 3.19 1.97 1.98 1.86 2.11 0.67", "Ga 47 (4 O) 3.21 16.3 17.6 17.6 18.2 0.69", "In 0 (6 O, was 5 O) 3.64 387 416 413 438 0.55", "O 87 (In3) 3.65 5.06 4.99 4.45 5.33 0.61", "In 16 (5 O) 3.82 -172 -187 -184 -198 0.50", "Ga 24 (4 O) 3.89 15.5 14.6 14.6 15.1 0.58", "O 99 (GaZn3, was GaZn2) 3.89 4.12 3.49 3.33 3.60 0.29", "Zn 66 (4 O) 3.92 23.9 23.8 24.4 24.2 0.85", "O 104 (GaZn2) 3.93 3.31 3.03 -2.85 3.14 0.95", "O 156 (In2Ga) 3.93 3.72 3.62 3.33 3.82 0.67", "O 149 (In2Zn2) 3.97 3.34 3.04 2.86 3.17 0.77"]}, "run_times": ["r²SCAN ground state, with core levels and field gradients, in VASP, 2 runs (168 to 169 atoms): 683 to 1,881 s each on 16 vCPUs (Intel Xeon).", "LAK ground state, with core levels and field gradients, in VASP (169 atoms): 671 s on 16 vCPUs (AMD EPYC).", "HSE06 ground state, with core levels and field gradients, in VASP (169 atoms): 2,584 s on 16 vCPUs (AMD EPYC)."]}